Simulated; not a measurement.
{"material": "C2/m Nb₆C₅(11-1) on Ibam Ti₆Ge₅(110)", "family": "joints between two conductors", "design": {"substrate": "Ti6Ge5", "film": "Nb6C5", "fit": 1}, "method": "One abrupt interface between two stoichiometric slabs in vacuum, at 0 K, with the film strained to the substrate. Indices are on the axes of each space group's standard setting. Each crystal was relaxed beforehand in r²SCAN+rVV10 in VASP. The learned potential PET-MAD ranked its faces and endings, and with D3 chose the arrangement, and but for magnetic metals and some other magnets set the film's thinning and inner displacements and each slab's far face, which DFT holds as they are. r²SCAN+rVV10 in our DFT code (PAW, 480 eV, dipole correction) relaxed up to 6 Å on each side of the interface, and the same atoms of each slab alone, for up to three pairs of endings. The values are those of the pair with the highest work of separation less the cost of its two cuts, which is the potential's less what the bare slabs gain in DFT.", "check_against_measurements": {"summary": "The works were compared with published values for 30 pairs. The 6 pairs of solid elements, whose values rest on estimated surface energies, were 0.27 J/m² off (root mean square), but the 24 of a metal on a carbide, nitride or boride, mostly measured as liquid drops and then raised by 28% (the median by which the solid metals' calculated surface energies exceed their liquids' measured surface tensions), were 1.3 J/m² too high on average, and their differences hardly beat predicting none (1.15 against 1.26 J/m²). The work functions of 41 faces, nearly all of elements, were 0.31 eV off, and 0.11 eV too low on average. Works between other compounds, and the distance, are unchecked. About a fifth of the library was added after this comparison: most of its magnets, ordered alloys and semimetals, every crystal of over 24 atoms, and those with Pr, Nd or a noble gas.", "properties": {"work of separation": {"bar": "missed, with an error in a change of 1.18 J/m², against a bar of 0.45 and 1.44 for predicting no change", "least_change_taken_as_resolved": "1.45 J/m²"}, "contact potential": {"bar": "missed, with an error in a change of 0.41 eV, against a bar of 0.30 and 0.82 for predicting no change", "least_change_taken_as_resolved": "0.45 eV"}}}, "warnings": ["Nothing tests how far the two crystals would react in time, or whether this interface could be grown. Other faces, endings or oxygen contents can give very different values."], "substrate": {"formula": "Ti6Ge5", "space_group": "Ibam", "lattice_lengths_A": [7.916, 16.842, 5.202], "face": "(110)", "cells_in_the_ending": 1, "outer_planes_before_relaxing": "Ge, Ti₃Ge at 0.7 Å, Ti at 1.1 Å, Ti at 1.6 Å", "on_the_relaxed_bare_face": "each element's outermost atom lies at a depth of 0.0 Å for Ge and 0.5 Å for Ti", "bare_work_function_eV": 4.56}, "film": {"formula": "Nb6C5", "space_group": "C2/m", "lattice_lengths_A": [5.478, 9.474, 5.469], "face": "(11-1)", "cells_in_the_ending": 1, "outer_planes_before_relaxing": "C, Nb₂ at 0.7 Å, C₂ at 1.4 Å, Nb₂ at 2.0 Å", "on_the_relaxed_bare_face": "each element's outermost atom lies at a depth of 0.0 Å for C and 0.7 Å for Nb", "note": "The lattice lengths are the unstrained crystal's, and the bare levels the strained film's.", "bare_work_function_eV": 4.36}, "fit": "3 cells of Nb₆C₅(11-1) on 2 of Ti₆Ge₅(110), with [3-12] along [1-1-1], in 96.8 Å² and 187 atoms; the film is strained by +2.7% and −4.9% in the plane and +0.9% along its normal", "values": {"work_of_separation_J_per_m2": 3.76, "shortest_distance_across_A": 2.0, "contact_potential_eV": -0.2}, "standard_errors": {}, "definitions": {"work_of_separation_J_per_m2": "The energy to part the interface into two relaxed slabs, with the film still strained.", "shortest_distance_across_A": "The shortest distance between an atom of the substrate and one of the film.", "contact_potential_eV": "The film's work function less the substrate's, on the bare faces that join."}, "search": ["the learned potential PET-MAD, with D3's dispersion, relaxed 96 placings of 6 pairs of endings, and has a work of separation of 4.16 J/m² for this one", "Ti₆Ge₅ ends, before relaxing and in one cell of its face, in Ge, Ti₃Ge at 0.7 Å, Ti at 1.1 Å, Ti at 1.6 Å", "Nb₆C₅ ends, before relaxing and in one cell of its face, in C, Nb₂ at 0.7 Å, C₂ at 1.4 Å, Nb₂ at 2.0 Å"], "other_endings": ["in the same DFT with Ti₆Ge₅ ending in Ge, Ge at 0.4 Å, Ge at 0.8 Å, Ti₃Ge at 1.5 Å and Nb₆C₅ ending in Nb₂, C₂ at 0.7 Å, Nb₂ at 1.3 Å, C₂ at 2.0 Å, which ranks 0.40 J/m² behind: contact potential −1.43 eV and work of separation 3.32 J/m², with a bare work function of 4.98 eV for Ti₆Ge₅, a bare work function of 3.55 eV for Nb₆C₅ and Nb–Ge nearest across (its joined cell's furthest atom, of Ge, moved 0.48 Å)", "in the same DFT with Nb₆C₅ ending in Nb₂, C₂ at 0.7 Å, Nb₂ at 1.3 Å, C₂ at 2.0 Å, which ranks 0.43 J/m² behind: contact potential −1.00 eV and work of separation 3.30 J/m², with a bare work function of 3.55 eV for Nb₆C₅ and C–Ti nearest across (its joined cell's furthest atom, of Ti, moved 0.52 Å)"], "bonding": "shortest distance across 2.00 Å (C–Ti, the film's atom first); contacts within 1.17 times their covalent radii and 0.7 Å of both atoms' shortest: C–Ti 11.4 per nm² at 2.00–2.53 Å, C–Ge 1.0 per nm² at 2.14 Å, Nb–Ge 3.1 per nm² at 2.58–2.98 Å, Nb–Ti 5.2 per nm² at 3.06–3.38 Å", "structure": {"cell_A": [[-2.601, 9.305, 0.0], [-10.404, 0.0, 0.0], [0.0, 0.0, 40.32]], "symbols": "Ge Ge Ge Ge Ti Ti Ti Ti Ti Ti Ge Ge Ge Ge Ti Ti Ti Ti Ti Ti Ge Ge Ge Ge Ge Ge Ti Ti Ti Ti Ti Ti Ge Ge Ge Ge Ti Ti Ti Ti Ti Ti Ge Ge Ge Ge Ge Ge Ti Ti Ti Ti Ti Ti Ge Ge Ge Ge Ti Ti Ti Ti Ti Ti Ge Ge Ge Ge Ge Ge Ti Ti Ti Ti Ti Ti Ge Ge Ge Ge Ti Ti Ti Ti Ti Ti Ge Ge Nb Nb C C Nb Nb C C Nb Nb C Nb Nb C C Nb Nb C C Nb Nb C Nb Nb C C Nb Nb C C Nb Nb C Nb Nb C C Nb Nb C C Nb Nb C Nb Nb C C Nb Nb C C Nb Nb C Nb Nb C C Nb Nb C C Nb Nb C Nb Nb C C Nb Nb C C Nb Nb C Nb Nb C C Nb Nb C C Nb Nb C Nb Nb C C Nb Nb C C Nb Nb C", "substrate_atoms": 88, "positions_from_the_learned_potential_A": [[-2.58, 6.11, 7.18], [-2.6, 3.6, 7.58], [-10.41, 0.84, 8.39], [-10.41, 5.82, 8.55], [-10.41, 3.33, 8.72], [-9.06, 7.95, 8.91], [-11.74, 7.96, 8.91], [-2.6, 1.68, 9.32], [-2.6, 5.16, 9.65], [-10.4, 0.84, 10.97], [-10.4, 8.81, 11.01], [-3.92, 3.38, 11.07], [-1.28, 3.38, 11.07], [-2.6, 7.19, 11.16], [-10.41, 5.9, 11.26], [-2.6, 1.56, 12.47], [-2.6, 5.15, 12.9], [-9.1, 8.07, 13.28], [-11.7, 8.07, 13.28], [-10.4, 3.46, 13.37], [-10.4, 0.98, 13.47], [-10.4, 5.91, 14.02], [-2.6, 3.04, 14.44], [-2.6, 0.32, 14.86], [-2.6, 6.77, 15.29], [-10.42, 2.4, 15.79], [-2.61, 9.21, 15.95], [-3.91, 4.6, 16.01], [-1.31, 4.61, 16.1], [-10.42, 7.55, 16.4], [-2.63, 1.81, 16.85], [-2.57, 6.75, 17.82], [-10.29, 5.57, 18.16], [-6.48, 9.24, 18.33], [-1.29, 0.01, 18.28], [-2.74, 3.88, 18.31], [-10.48, 2.53, 18.35], [-10.57, 7.61, 19.83], [-2.51, 1.76, 19.97], [-9.16, 5.46, 21.22], [-11.59, 4.64, 20.14], [-2.75, 9.25, 20.84], [-2.58, 6.83, 20.26], [-10.06, 2.66, 21.1], [-7.78, 6.11, 7.18], [-7.81, 3.6, 7.58], [-5.2, 0.84, 8.39], [-5.21, 5.82, 8.55], [-5.21, 3.33, 8.72], [-3.86, 7.95, 8.91], [-6.54, 7.96, 8.91], [-7.8, 1.68, 9.32], [-7.81, 5.16, 9.65], [-5.2, 0.84, 10.97], [-5.2, 8.81, 11.01], [-9.12, 3.38, 11.07], [-6.49, 3.38, 11.07], [-7.8, 7.19, 11.16], [-5.2, 5.9, 11.26], [-7.8, 1.56, 12.47], [-7.8, 5.15, 12.9], [-3.9, 8.07, 13.28], [-6.5, 8.07, 13.28], [-5.2, 3.46, 13.37], [-5.2, 0.98, 13.47], [-5.2, 5.91, 14.02], [-7.8, 3.04, 14.44], [-7.8, 0.32, 14.86], [-7.8, 6.77, 15.29], [-5.23, 2.39, 15.77], [-7.79, 9.21, 16.0], [-9.12, 4.61, 16.0], [-6.51, 4.61, 16.13], [-5.2, 7.54, 16.42], [-7.81, 1.79, 16.86], [-7.81, 6.75, 17.84], [-5.06, 5.53, 18.19], [-11.76, 9.3, 18.26], [-9.08, 9.24, 18.35], [-8.05, 3.88, 18.26], [-5.17, 2.51, 18.31], [-5.04, 7.6, 19.91], [-7.83, 1.68, 19.87], [-3.81, 4.83, 21.04], [-6.42, 4.38, 20.07], [-8.2, 8.68, 21.17], [-7.29, 6.66, 20.18], [-5.29, 2.09, 20.92], [-8.21, 6.8, 33.14], [-4.75, 0.61, 33.1], [-3.04, 1.74, 32.74], [-6.5, 7.97, 32.74], [-4.81, 9.12, 31.93], [-5.71, 6.02, 31.86], [-5.64, 0.94, 31.28], [-9.11, 7.14, 31.28], [-7.39, 8.26, 30.59], [-3.97, 2.13, 30.57], [-6.5, 6.3, 29.93], [-6.43, 1.16, 29.25], [-9.94, 7.44, 29.21], [-8.23, 8.56, 28.57], [-4.76, 2.36, 28.56], [-7.31, 6.59, 27.99], [-3.91, 0.4, 27.78], [-2.13, 1.52, 27.22], [-5.61, 7.74, 27.18], [-5.64, 2.64, 26.59], [-9.15, 8.94, 26.53], [-4.73, 0.68, 25.85], [-2.9, 1.73, 25.21], [-6.44, 8.05, 25.09], [-4.73, 9.15, 24.46], [-5.59, 6.06, 24.49], [-5.53, 1.0, 23.91], [-9.07, 7.22, 23.7], [-7.32, 8.35, 23.05], [-3.83, 2.13, 23.19], [-6.48, 6.31, 22.55], [-3.02, 0.25, 22.54], [-9.86, 7.5, 21.75], [-3.88, 3.7, 33.14], [-3.01, 6.81, 33.1], [-11.71, 7.94, 32.74], [-2.16, 4.87, 32.74], [-10.88, 6.02, 31.93], [-1.38, 2.92, 31.86], [-3.91, 7.14, 31.28], [-4.77, 4.04, 31.28], [-3.05, 5.16, 30.59], [-12.64, 8.34, 30.57], [-2.17, 3.2, 29.93], [-4.69, 7.37, 29.25], [-5.61, 4.34, 29.21], [-3.9, 5.46, 28.57], [-3.03, 8.57, 28.56], [-2.98, 3.49, 27.99], [-2.18, 6.61, 27.78], [-10.81, 7.73, 27.19], [-11.68, 4.64, 27.19], [-3.9, 8.83, 26.56], [-4.81, 5.85, 26.53], [-3.01, 6.9, 25.82], [-11.6, 7.96, 25.15], [-2.1, 4.97, 25.1], [-10.8, 6.07, 24.49], [-1.25, 2.96, 24.53], [-3.82, 7.19, 23.84], [-4.72, 4.09, 23.78], [-3.01, 5.2, 23.06], [-12.55, 8.4, 23.01], [-2.13, 3.19, 22.64], [-11.72, 6.47, 22.49], [-5.55, 4.27, 21.87], [-9.95, 0.6, 33.14], [-9.08, 3.71, 33.1], [-7.37, 4.84, 32.74], [-8.23, 1.77, 32.74], [-6.54, 2.91, 31.93], [-10.05, 9.13, 31.86], [-9.98, 4.04, 31.28], [-0.44, 0.94, 31.28], [-9.12, 2.06, 30.59], [-8.31, 5.23, 30.57], [-8.23, 0.1, 29.93], [-10.76, 4.27, 29.25], [-1.27, 1.24, 29.21], [-9.97, 2.36, 28.57], [-9.1, 5.47, 28.56], [-9.05, 0.39, 27.99], [-8.25, 3.51, 27.78], [-6.47, 4.63, 27.2], [-7.34, 1.53, 27.2], [-9.98, 5.74, 26.57], [-10.88, 2.75, 26.55], [-9.07, 3.8, 25.85], [-7.27, 4.85, 25.16], [-8.16, 1.84, 25.17], [-6.47, 2.95, 24.51], [-9.94, 9.17, 24.47], [-9.89, 4.06, 23.9], [-0.4, 1.0, 23.68], [-9.07, 2.11, 23.15], [-8.21, 5.22, 23.1], [-8.19, 0.15, 22.55], [-7.38, 3.27, 22.57], [-1.3, 1.39, 21.69]], "relaxed_positions_A": [[-2.58, 6.11, 7.18], [-2.6, 3.6, 7.58], [-10.41, 0.84, 8.39], [-10.41, 5.82, 8.55], [-10.41, 3.33, 8.72], [-9.06, 7.95, 8.91], [-11.74, 7.96, 8.91], [-2.6, 1.68, 9.32], [-2.6, 5.16, 9.65], [-10.4, 0.84, 10.97], [-10.4, 8.81, 11.01], [-3.92, 3.38, 11.07], [-1.28, 3.38, 11.07], [-2.6, 7.19, 11.16], [-10.41, 5.9, 11.26], [-2.6, 1.56, 12.47], [-2.6, 5.15, 12.9], [-9.1, 8.07, 13.28], [-11.7, 8.07, 13.28], [-10.4, 3.46, 13.37], [-10.4, 0.98, 13.47], [-10.4, 5.91, 14.02], [-2.6, 3.04, 14.44], [-2.6, 0.32, 14.86], [-2.6, 6.77, 15.29], [-10.42, 2.39, 15.76], [-2.61, 9.2, 15.98], [-3.91, 4.6, 16.01], [-1.31, 4.6, 16.13], [-10.42, 7.59, 16.41], [-2.62, 1.79, 16.87], [-2.56, 6.75, 17.85], [-10.26, 5.61, 18.15], [-6.49, 9.25, 18.39], [-1.3, -0.02, 18.32], [-2.79, 3.88, 18.31], [-10.51, 2.47, 18.27], [-10.54, 7.6, 19.94], [-2.54, 1.78, 20.02], [-9.25, 5.37, 21.37], [-11.65, 4.74, 20.07], [-2.73, 9.32, 20.89], [-2.63, 6.88, 20.36], [-10.28, 2.74, 20.85], [-7.78, 6.11, 7.18], [-7.81, 3.6, 7.58], [-5.2, 0.84, 8.39], [-5.21, 5.82, 8.55], [-5.21, 3.33, 8.72], [-3.86, 7.95, 8.91], [-6.54, 7.96, 8.91], [-7.8, 1.68, 9.32], [-7.81, 5.16, 9.65], [-5.2, 0.84, 10.97], [-5.2, 8.81, 11.01], [-9.12, 3.38, 11.07], [-6.49, 3.38, 11.07], [-7.8, 7.19, 11.16], [-5.2, 5.9, 11.26], [-7.8, 1.56, 12.47], [-7.8, 5.15, 12.9], [-3.9, 8.07, 13.28], [-6.5, 8.07, 13.28], [-5.2, 3.46, 13.37], [-5.2, 0.98, 13.47], [-5.2, 5.91, 14.02], [-7.8, 3.04, 14.44], [-7.8, 0.32, 14.86], [-7.8, 6.77, 15.29], [-5.22, 2.38, 15.77], [-7.8, 9.2, 16.03], [-9.11, 4.6, 16.02], [-6.51, 4.6, 16.12], [-5.19, 7.57, 16.45], [-7.81, 1.76, 16.86], [-7.75, 6.76, 17.85], [-5.07, 5.52, 18.21], [-11.74, 9.28, 18.32], [-9.09, 9.25, 18.39], [-8.0, 3.85, 18.28], [-5.25, 2.57, 18.28], [-5.09, 7.58, 19.95], [-7.87, 1.73, 19.97], [-3.81, 4.83, 21.15], [-6.44, 4.41, 20.13], [-8.19, 8.73, 21.29], [-7.43, 6.66, 20.27], [-5.26, 2.1, 20.88], [-8.17, 6.8, 33.28], [-4.7, 0.6, 33.24], [-2.99, 1.73, 32.88], [-6.45, 7.97, 32.89], [-4.76, 9.11, 32.07], [-5.67, 6.02, 32.01], [-5.6, 0.93, 31.42], [-9.06, 7.14, 31.42], [-7.34, 8.26, 30.73], [-3.93, 2.13, 30.72], [-6.45, 6.3, 30.07], [-6.38, 1.16, 29.39], [-9.9, 7.44, 29.35], [-8.19, 8.55, 28.71], [-4.71, 2.36, 28.7], [-7.27, 6.59, 28.13], [-3.86, 0.4, 27.92], [-2.09, 1.51, 27.36], [-5.57, 7.72, 27.32], [-5.61, 2.63, 26.73], [-9.11, 8.94, 26.69], [-4.7, 0.68, 26.0], [-2.87, 1.71, 25.34], [-6.4, 8.03, 25.2], [-4.71, 9.14, 24.59], [-5.58, 6.06, 24.61], [-5.49, 0.98, 24.07], [-9.06, 7.21, 23.82], [-7.29, 8.34, 23.17], [-3.8, 2.11, 23.36], [-6.5, 6.28, 22.64], [-3.01, 0.26, 22.64], [-9.85, 7.51, 21.88], [-3.83, 3.69, 33.28], [-2.97, 6.81, 33.24], [-11.66, 7.94, 32.88], [-2.12, 4.87, 32.89], [-10.83, 6.01, 32.07], [-1.33, 2.92, 32.01], [-3.86, 7.14, 31.42], [-4.73, 4.04, 31.42], [-3.01, 5.16, 30.73], [-12.6, 8.33, 30.72], [-2.12, 3.19, 30.07], [-4.65, 7.36, 29.39], [-5.56, 4.34, 29.35], [-3.85, 5.45, 28.71], [-2.98, 8.56, 28.7], [-2.93, 3.48, 28.13], [-2.13, 6.6, 27.92], [-10.78, 7.72, 27.33], [-11.64, 4.63, 27.32], [-3.88, 8.82, 26.7], [-4.78, 5.84, 26.66], [-2.98, 6.9, 25.95], [-11.57, 7.93, 25.28], [-2.06, 4.95, 25.22], [-10.78, 6.06, 24.62], [-1.23, 2.95, 24.65], [-3.79, 7.17, 23.98], [-4.71, 4.09, 23.88], [-2.99, 5.2, 23.17], [-12.53, 8.37, 23.15], [-2.14, 3.19, 22.73], [-11.7, 6.45, 22.6], [-5.56, 4.28, 21.96], [-9.9, 0.59, 33.28], [-9.04, 3.71, 33.24], [-7.33, 4.84, 32.88], [-8.19, 1.77, 32.89], [-6.5, 2.91, 32.07], [-10.0, 9.12, 32.01], [-9.93, 4.04, 31.42], [-0.39, 0.94, 31.42], [-9.08, 2.05, 30.73], [-8.26, 5.23, 30.72], [-8.19, 0.09, 30.07], [-10.72, 4.26, 29.39], [-1.23, 1.24, 29.35], [-9.92, 2.35, 28.71], [-9.05, 5.46, 28.7], [-9.0, 0.38, 28.13], [-8.2, 3.5, 27.92], [-6.43, 4.62, 27.34], [-7.29, 1.52, 27.35], [-9.95, 5.74, 26.72], [-10.85, 2.74, 26.69], [-9.04, 3.79, 25.99], [-7.24, 4.83, 25.28], [-8.11, 1.82, 25.3], [-6.44, 2.93, 24.65], [-9.91, 9.15, 24.62], [-9.85, 4.02, 24.07], [-0.38, 1.0, 23.8], [-9.03, 2.08, 23.3], [-8.19, 5.17, 23.24], [-8.2, 0.15, 22.7], [-7.35, 3.23, 22.68], [-1.26, 1.42, 21.81]], "largest_force_eV_per_A": 0.074}, "run_times": ["structure search with the learned potential PET-MAD and D3 (187 atoms): 430 s on 16 vCPUs (AMD EPYC).", "r²SCAN+rVV10 relaxation of a slab in our DFT code, 7 runs (88 to 187 atoms): 104 to 1,133 s each on 16 vCPUs (AMD EPYC, Intel Xeon).", "r²SCAN+rVV10 single point of a slab in our DFT code, 3 runs (187 atoms): 266 to 332 s each on 60 vCPUs (Intel Xeon).", "r²SCAN+rVV10 single point of a slab in our DFT code, 4 runs (88 to 99 atoms): 73 to 172 s each on 16 vCPUs (AMD EPYC, Intel Xeon)."]}